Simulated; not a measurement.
{"material": "amorphous SiO₂/largely crystalline HfO₂ with an oxide layer of 50% Ba and 50% Y, at 3.6×10¹⁴ cations/cm²", "family": "thinner and thicker dipole layers between amorphous silica and largely crystalline hafnia", "design": {"dopant": "Y", "codopant": "Ba", "share": 50, "cations": 4}, "added_cations_1e14_per_cm2": {"Ba": 1.81, "Y": 1.81}, "method": "Learned potentials made this structure. NEP89 quenched the two films, and PET-MAD relaxed them, and then, with every mass set to 25 u, melted the middle of the stack at 5000 K, held it at 3200 K for 4.5 ps, cooled it to 1400 K in 9 ps and then to 100 K, and relaxed it. r²SCAN at 500 eV (PAW, Γ point, dipole correction) then relaxed it for up to 12 steps, towards 0.12 eV/Å. Atoms tagged 0 stayed where the potentials put them, and those tagged 2 moved as one body. The undoped stacks' and crystalline oxides' values were calculated beforehand in the DFT code, with the same PAW files. A threshold shift is the vacuum step of a blank, which is the same stack with a layer of HfO₂, less this stack's. The blank's layer has as many cations as this one. What HSE06 adds to the blank is taken from a blank with eight. No cell was tested for whether bonds still join the silica to the hafnia.", "check_against_measurements": "At this dose the method failed its check. With La, Al and Y, mean shifts from the blank were 0.165 V off, where predicting no shift gives 0.166, though the three came out in the measured order. From the stack with no layer, which wasn't the check's zero, they were 0.05 V off. The measured values were interpolated or scaled from other doses, and the other elements and quantities are unchecked at this one. No measured shift was compared for Ba. Measured with Y alone, in other stacks: −0.14 V for 0.1 nm of its oxide, and −0.22 V for 0.7 nm (Zheng et al., IEEE Transactions on Electron Devices, 2022).", "limits": "There is no silicon channel, gate metal or fixed charge, and the layer was put at the interface by hand. The potentials have no explicit long-range electrostatics. PET-MAD's energies favour large dipoles more than r²SCAN's do, so it probably exaggerates differences between layers. The slab's free faces can set its gap. The melt's height is fixed by an assumed volume for each oxide, which the added thickness mostly repeats.", "note": "This is one small glass. Its step scatters from glass to glass by 0.6 to 1.2 V, depending on the layer, so only the mean of many is a prediction. A state's shares are as the DFT code divides it among the atoms, and another division would give other shares.", "zero_of_the_shifts": "The blank only adds HfO₂ to HfO₂, which should shift nothing, yet its vacuum step lies 0.21 ± 0.05 V from that of the stack with no layer, for an unknown cause. So the zero of these shifts is unsure by about that much, and those from the blank were mostly more negative than the measured ones.", "threshold_shift_of_all_cells_V": {"mean": -0.535, "standard_error": 0.074, "cells": 128, "mean_from_the_stack_with_no_layer": -0.322}, "r2SCAN": {"vacuum_step_hafnia_less_silica_eV": -0.842, "slab_gap_eV": 4.314, "highest_filled_state_shares": {"O": 0.94, "Si": 0.01, "Hf": 0.05, "Y": 0.01, "Ba": 0.0}, "lowest_empty_state_shares": {"O": 0.39, "Si": 0.0, "Hf": 0.6, "Y": 0.0, "Ba": 0.0}, "threshold_shift_V": -0.621, "largest_force_left_eV_per_angstrom": 0.093, "dopants": {"Ba": {"effective_coordination_number": 5.08, "oxygen_bond_angstrom": 2.705, "share_of_its_oxygens_on_Si": 0.36, "share_of_its_oxygens_on_Hf": 0.73}, "Y": {"effective_coordination_number": 5.33, "oxygen_bond_angstrom": 2.27, "share_of_its_oxygens_on_Si": 0.58, "share_of_its_oxygens_on_Hf": 0.58}}, "Si_O_Si_bridges": 43, "oxygens_on_one_Si": 9, "O_O_bonds": 0}, "structure_from_the_learned_potentials": {"cell_angstrom": [10.5, 10.5, 28.0], "elements": "O Si O Si O O Si Si O Si O Si O O O O Si O O O O Si Si O O O Si O O O O O Si O O O O Si O O O O Si O O Si Si Si O O O Si O O Si O O O O O O Si Si O O O O O Si Si Si Si O O O O O Hf O Hf O Hf O O O O Hf O O O Hf O O O Hf Hf O O O O O Hf O O O Hf O O O O O Hf Hf Hf Hf Hf Hf O O Hf O O O O Hf Hf O Hf O O Hf O Hf O O O O Hf Hf Hf O O O O Y O Y O O Ba O O Ba", "tags": "110001111000001110101000011001101010100010010100000011001001111111111100121211121111221212211211111221221222122112122122212212122222111122121211111111111", "positions_angstrom": [[0.714, 7.884, 16.657], [4.056, 2.869, 10.992], [5.775, 4.204, 5.589], [0.482, 7.724, 6.232], [7.397, 4.171, 7.599], [3.062, 3.665, 9.973], [5.504, 0.17, 10.593], [6.383, 1.086, 13.254], [4.099, 5.28, 13.139], [7.151, 4.893, 6.152], [1.87, 5.605, 8.468], [2.647, 4.184, 8.478], [4.549, 8.046, 6.49], [10.038, 4.964, 7.464], [5.553, 3.895, 11.313], [7.507, 5.422, 10.282], [6.408, 6.554, 9.862], [0.224, 9.252, 5.688], [7.425, 7.82, 9.928], [6.677, 8.81, 7.603], [3.4, 2.625, 12.386], [1.114, 0.074, 6.141], [10.056, 5.0, 5.833], [2.691, 8.866, 8.394], [0.391, 0.531, 7.509], [9.337, 6.345, 12.409], [9.019, 5.483, 11.121], [0.072, 7.45, 7.808], [1.223, 1.496, 5.36], [10.132, 5.786, 9.949], [9.922, 1.005, 9.885], [8.544, 4.627, 5.328], [2.883, 9.385, 9.905], [0.797, 4.043, 5.352], [5.5, 8.941, 15.274], [3.434, 2.932, 5.644], [6.862, 10.352, 9.754], [5.918, 7.465, 7.121], [4.088, 4.281, 7.743], [10.306, 6.548, 5.35], [0.008, 8.961, 10.781], [8.363, 1.619, 7.694], [0.286, 5.98, 8.489], [7.176, 2.146, 12.283], [2.669, 10.062, 6.194], [5.385, 5.336, 12.226], [9.507, 0.617, 8.316], [7.537, 9.067, 8.949], [5.611, 6.534, 8.414], [2.092, 7.518, 6.18], [8.942, 9.605, 8.421], [4.738, 3.371, 6.546], [7.149, 2.68, 9.682], [8.786, 3.878, 11.488], [7.131, 2.637, 8.084], [1.788, 3.089, 7.606], [6.756, 5.366, 13.079], [5.706, 2.26, 7.317], [6.842, 6.506, 6.184], [5.328, 6.509, 11.084], [4.465, 9.566, 10.057], [7.296, 3.278, 11.157], [1.06, 8.779, 12.065], [5.702, 0.019, 12.189], [1.113, 7.913, 13.38], [2.472, 8.506, 11.239], [4.794, 1.612, 10.28], [1.931, 0.212, 9.985], [0.46, 0.072, 10.687], [7.102, 5.497, 14.712], [1.808, 2.898, 5.968], [3.081, 8.616, 6.828], [3.517, 0.224, 17.016], [1.932, 9.036, 22.668], [5.435, 2.667, 18.81], [5.432, 9.034, 22.664], [3.592, 5.471, 16.936], [0.22, 6.851, 18.396], [5.577, 7.944, 18.381], [3.683, 2.637, 22.23], [1.933, 2.72, 18.492], [3.682, 1.652, 18.477], [7.594, 0.305, 14.005], [7.497, 7.104, 14.884], [3.685, 4.106, 20.839], [7.184, 4.105, 20.848], [5.527, 4.199, 17.4], [1.941, 6.593, 22.612], [8.94, 7.888, 18.329], [0.182, 4.109, 20.851], [7.182, 2.632, 22.234], [7.056, 10.333, 16.942], [5.374, 0.169, 18.941], [8.932, 6.592, 22.619], [3.597, 6.767, 18.511], [0.256, 1.411, 18.464], [0.54, 0.285, 16.845], [7.157, 5.612, 17.182], [1.929, 5.482, 18.938], [1.936, 3.785, 22.66], [7.186, 1.38, 20.648], [1.858, 9.352, 17.423], [3.69, 6.635, 20.653], [0.174, 1.383, 20.653], [0.204, 5.404, 16.862], [5.435, 5.224, 21.136], [0.18, 9.355, 20.854], [7.185, 6.633, 20.657], [5.376, 1.747, 14.268], [3.681, 9.354, 20.847], [8.93, 3.784, 22.668], [8.89, 4.39, 17.103], [1.949, 4.158, 17.047], [3.684, 7.886, 22.24], [7.524, 9.264, 15.23], [0.182, 7.888, 22.247], [8.932, 5.225, 21.143], [10.124, 2.822, 17.196], [5.433, 1.341, 22.6], [7.182, 7.885, 22.244], [3.681, 1.38, 20.648], [7.374, 2.974, 17.315], [7.184, 9.352, 20.849], [5.434, 6.59, 22.613], [5.104, 9.481, 17.148], [0.181, 2.637, 22.238], [3.492, 8.169, 16.942], [5.433, 10.468, 21.131], [0.184, 6.635, 20.662], [8.93, 9.036, 22.672], [1.931, 10.472, 21.136], [5.43, 3.783, 22.66], [7.3, 6.912, 18.642], [3.935, 2.984, 16.826], [8.56, 4.806, 15.083], [9.004, 5.345, 18.976], [1.93, 1.345, 22.604], [8.93, 10.472, 21.137], [7.077, 1.317, 18.465], [1.935, 5.225, 21.138], [5.792, 4.691, 15.32], [8.928, 1.342, 22.611], [1.836, 3.494, 15.215], [5.307, 5.451, 19.014], [3.916, 3.317, 14.416], [1.883, 8.018, 18.949], [9.882, 6.995, 14.536], [9.406, 9.016, 14.853], [1.926, 0.21, 19.05], [3.581, 7.428, 14.439], [0.83, 0.004, 12.332], [8.918, 0.642, 18.983], [10.306, 1.316, 14.644]]}, "structure_after_r2SCAN": {"cell_angstrom": [10.5, 10.5, 28.0], "elements": "O Si O Si O O Si Si O Si O Si O O O O Si O O O O Si Si O O O Si O O O O O Si O O O O Si O O O O Si O O Si Si Si O O O Si O O Si O O O O O O Si Si O O O O O Si Si Si Si O O O O O Hf O Hf O Hf O O O O Hf O O O Hf O O O Hf Hf O O O O O Hf O O O Hf O O O O O Hf Hf Hf Hf Hf Hf O O Hf O O O O Hf Hf O Hf O O Hf O Hf O O O O Hf Hf Hf O O O O Y O Y O O Ba O O Ba", "tags": "110001111000001110101000011001101010100010010100000011001001111111111100121211121111221212211211111221221222122112122122212212122222111122121211111111111", "positions_angstrom": [[0.328, 7.796, 16.344], [4.006, 2.769, 10.855], [5.775, 4.204, 5.589], [0.482, 7.724, 6.232], [7.397, 4.171, 7.599], [2.978, 3.641, 9.956], [5.461, 0.171, 10.523], [6.21, 1.203, 13.24], [3.794, 5.136, 12.812], [7.151, 4.893, 6.152], [1.87, 5.605, 8.468], [2.647, 4.184, 8.478], [4.549, 8.046, 6.49], [10.038, 4.964, 7.464], [5.413, 3.862, 11.123], [7.422, 5.373, 10.271], [6.374, 6.56, 9.855], [0.224, 9.252, 5.688], [7.425, 7.795, 9.911], [6.677, 8.81, 7.603], [3.359, 2.37, 12.214], [1.114, 0.074, 6.141], [10.056, 5.0, 5.833], [2.691, 8.866, 8.394], [0.391, 0.531, 7.509], [9.181, 6.349, 12.336], [8.963, 5.457, 11.069], [0.072, 7.45, 7.808], [1.223, 1.496, 5.36], [10.094, 5.775, 9.926], [9.936, 1.019, 9.872], [8.544, 4.627, 5.328], [2.88, 9.342, 9.917], [0.797, 4.043, 5.352], [5.201, 8.91, 14.934], [3.434, 2.932, 5.644], [6.848, 10.333, 9.749], [5.918, 7.465, 7.121], [4.088, 4.281, 7.743], [10.306, 6.548, 5.35], [-0.017, 8.945, 10.664], [8.363, 1.619, 7.694], [0.286, 5.98, 8.489], [7.021, 2.312, 12.331], [2.669, 10.062, 6.194], [5.154, 5.275, 12.034], [9.507, 0.617, 8.316], [7.537, 9.067, 8.949], [5.611, 6.534, 8.414], [2.092, 7.518, 6.18], [8.942, 9.605, 8.421], [4.738, 3.371, 6.546], [7.143, 2.649, 9.679], [8.754, 3.857, 11.426], [7.131, 2.637, 8.084], [1.788, 3.089, 7.606], [6.494, 5.336, 12.917], [5.706, 2.26, 7.317], [6.842, 6.506, 6.184], [5.203, 6.514, 10.975], [4.464, 9.486, 10.088], [7.218, 3.343, 11.119], [0.96, 8.716, 11.994], [5.604, 0.158, 12.121], [0.938, 7.818, 13.279], [2.409, 8.444, 11.217], [4.747, 1.568, 10.057], [1.956, 0.193, 9.986], [0.468, 0.048, 10.636], [6.778, 5.439, 14.564], [1.808, 2.898, 5.968], [3.081, 8.616, 6.828], [3.141, 0.153, 16.658], [1.521, 8.937, 22.325], [5.044, 2.542, 18.494], [5.021, 8.935, 22.321], [3.135, 5.429, 16.565], [-0.167, 6.764, 18.084], [5.193, 7.826, 18.015], [3.272, 2.537, 21.887], [1.538, 2.606, 18.183], [3.282, 1.548, 18.151], [7.398, 0.388, 13.971], [7.206, 7.029, 14.763], [3.274, 4.007, 20.496], [6.773, 4.005, 20.505], [5.177, 4.064, 17.114], [1.53, 6.494, 22.269], [8.547, 7.798, 17.968], [-0.229, 4.01, 20.508], [6.77, 2.533, 21.891], [6.711, 10.192, 16.703], [4.959, 0.057, 18.605], [8.52, 6.493, 22.276], [3.203, 6.672, 18.158], [-0.13, 1.299, 18.13], [0.156, 0.191, 16.513], [6.786, 5.483, 16.866], [1.52, 5.376, 18.599], [1.525, 3.685, 22.317], [6.775, 1.28, 20.305], [1.484, 9.269, 17.076], [3.279, 6.535, 20.311], [-0.236, 1.284, 20.31], [-0.195, 5.344, 16.523], [5.024, 5.124, 20.793], [-0.231, 9.255, 20.511], [6.774, 6.533, 20.314], [5.182, 1.801, 14.27], [3.27, 9.255, 20.504], [8.519, 3.684, 22.325], [8.535, 4.27, 16.815], [1.545, 4.057, 16.742], [3.272, 7.786, 21.898], [7.243, 9.187, 14.997], [-0.229, 7.788, 21.904], [8.521, 5.125, 20.801], [9.808, 2.745, 16.867], [5.022, 1.241, 22.257], [6.771, 7.785, 21.901], [3.27, 1.28, 20.305], [7.019, 2.865, 17.05], [6.773, 9.252, 20.506], [5.023, 6.491, 22.27], [4.734, 9.398, 16.806], [-0.23, 2.537, 21.895], [3.125, 8.103, 16.614], [5.022, 10.369, 20.788], [-0.227, 6.536, 20.319], [8.519, 8.936, 22.329], [1.52, 10.372, 20.794], [5.019, 3.683, 22.318], [6.917, 6.82, 18.298], [3.516, 2.942, 16.56], [8.193, 4.65, 14.84], [8.615, 5.263, 18.654], [1.519, 1.245, 22.262], [8.52, 10.372, 20.794], [6.687, 1.194, 18.156], [1.524, 5.126, 20.795], [5.39, 4.67, 15.058], [8.517, 1.242, 22.268], [1.472, 3.436, 14.887], [4.891, 5.339, 18.665], [3.58, 3.26, 14.186], [1.497, 7.924, 18.605], [9.659, 6.954, 14.445], [9.098, 8.969, 14.513], [1.532, 0.099, 18.706], [3.356, 7.239, 14.203], [0.768, -0.066, 12.282], [8.532, 0.543, 18.651], [9.955, 1.334, 14.337]]}, "run_times": ["melt and quench of 2 cells with the learned potential PET-MAD, 64 runs (153 atoms): 1,870 to 5,090 s each on 4 vCPUs (AMD EPYC, Intel Xeon).", "r²SCAN relaxation, 128 runs (153 atoms): 103 to 1,250 s each on 16 vCPUs (AMD EPYC, Intel Xeon).", "HSE06 single point, 4 runs (153 atoms): 381 to 768 s each on 16 vCPUs (AMD EPYC, Intel Xeon)."]}